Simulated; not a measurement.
{"formula": "SrLaAgTeS2", "space_group": "Cmcm", "property": "band gap under pressure", "method": {"name": "r²SCAN+rVV10, from cells of slightly less and more volume with the shape and atoms relaxed, at 0 K", "program": "dft", "known_error": "In our tests of r²SCAN on nine mostly stiff crystals without moments, the gap's dE/d ln V was on average 1.0 eV from the measured one and its dE/dP 7 meV per GPa, though a soft crystal's error per GPa can be many times that."}, "notes": ["The slopes leave out spin–orbit coupling, which can change them.", "The remaining notes are on the crystal's structure and ground state.", "r²SCAN+rVV10 puts Cu's and Ag's filled d levels too high, so such a compound's gap is typically 0.6 to 1.1 eV too narrow, and can close."], "caution": "Some of these results are doubtful; see the notes after them.", "values": {"gap_slope_with_pressure_meV_per_GPa": 31.1, "gap_slope_with_log_volume_eV": -1.15, "least_direct_gap_slope_with_log_volume_eV": -1.18, "hydrostatic_bulk_modulus_GPa": 36.9}, "structure": {"cell": {"a": 4.2, "b": 14.276, "c": 11.504}, "sites": [["Ag", "4c", 0, 0.4872, 0.25], ["Sr", "4c", 0, 0.7898, 0.25], ["La", "4a", 0, 0, 0], ["Te", "4c", 0, 0.1123, 0.25], ["S", "8f", 0, 0.3748, 0.0802]], "relaxed_in": "r²SCAN+rVV10", "starting_structure": "a calculated one from the Open Quantum Materials Database"}, "ground_state": {"method": "r²SCAN+rVV10", "program": "dft", "energy_above_hull_meV_per_atom": 128, "band_gap_eV": 1.48, "band_gap_with_spin_orbit_eV": 1.42, "magnetic_order": "none"}, "notes_on_the_results": {"notes": ["With 2% less and more volume (steps of 0.02 in ln V), and the shape and atoms relaxed, the pressure changes by +0.77 and −0.71 GPa, which is a bulk modulus of 36.9 GPa. Each 1% of volume changes a by 0.18%, b by 0.45% and c by 0.37%.", "The r²SCAN+rVV10 gap changes by +22 meV when squeezed and by −24 meV when stretched, so dE/d ln V is −1.15 eV and dE/dP is 31.1 meV per GPa.", "The least direct gap changes by +23 meV when squeezed and by −24 meV when stretched, so its dE/d ln V is −1.18 eV and its dE/dP is 31.9 meV per GPa.", "In this method a strain lowers the structure's energy, so it is mechanically unstable, and these results are for it with its symmetry kept."]}, "run_times": {"this_property": ["r²SCAN+rVV10 relaxation in a fixed cell, 6 runs (12 atoms, 108 k-points): from 9 s (1 step) to 22 s (4 steps) on 16 vCPUs (AMD EPYC), summing to 99 s.", "r²SCAN+rVV10 single point with band energies, 3 runs (12 atoms, 24 k-points, bands at 56 k-points): 9 to 12 s each on 16 vCPUs (AMD EPYC), summing to 30 s.", "Together these used 34 vCPU-minutes."]}}